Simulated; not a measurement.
{"formula": "BaZrO3", "space_group": "Imma", "property": "elastic stiffness", "method": {"name": "r²SCAN, from the stresses under strains of about 1% with the atoms relaxed, at 0 K", "program": "dft", "known_error": "In our tests of r²SCAN on semiconductors and insulators without moments, the bulk modulus was typically 6% from the measured one (167 crystals), and the shear modulus 4%, mostly too high (57)."}, "notes": ["The constants are the independent ones, in Voigt's notation, with x along a and y in the plane of a and b.", "The first three moduli are a polycrystal's, as Hill's means of Reuss's and Voigt's bounds, and they give the sound speeds and the Debye temperature. The hydrostatic bulk modulus is a single crystal's, in the limit of zero pressure. The minimum conductivity is Cahill's estimate of what vibrations alone would carry in the same solid fully disordered, at high temperature, and isn't the crystal's.", "An elastically stable crystal can still have unstable vibrations.", "The remaining notes are on the crystal's structure and ground state.", "The gap in r²SCAN is typically 20 to 30% too narrow, by our tests."], "values": {"bulk_modulus_GPa": 156, "shear_modulus_GPa": 95.3, "young_modulus_GPa": 237, "poisson_ratio": 0.25, "elastically_stable": true, "density_g_per_cm3": 6.18, "hydrostatic_bulk_modulus_GPa": 156, "bulk_modulus_bounds_GPa": [156, 156], "shear_modulus_bounds_GPa": [95.0, 95.7], "universal_anisotropy_index": 0.04, "bulk_over_shear_modulus": 1.63, "young_moduli_along_x_y_z_GPa": [241, 259, 229], "linear_compressibilities_along_x_y_z_per_TPa": [2.11, 2.22, 2.1], "longitudinal_sound_speed_km_per_s": 6.76, "transverse_sound_speed_km_per_s": 3.93, "mean_sound_speed_km_per_s": 4.36, "debye_temperature_K": 528, "minimum_lattice_thermal_conductivity_W_per_m_K": 1.3}, "measured": ["The measured isotropic shear modulus is 97.2 GPa, at 298 K, on a 96% dense polycrystal, for the crystal whose published structure has space group Pm-3m (Goretta et al., Physica C: Superconductivity, 1998).", "The measured isotropic Young's modulus is 240.5 GPa, at 298 K, on a 96% dense polycrystal, for the crystal whose published structure has space group Pm-3m (Goretta et al., Physica C: Superconductivity, 1998).", "The measured isotropic Poisson's ratio is 0.237, at 298 K, on a 96% dense polycrystal, for the crystal whose published structure has space group Pm-3m (Goretta et al., Physica C: Superconductivity, 1998).", "The measured Debye temperature is 544 K, by ultrasonic pulse echo, for the crystal whose published structure has space group Pm-3m (quoted by Knight, Journal of Materials Science, 2020).", "Crystals usually soften as they warm, so a modulus that is measured at room temperature tends to lie below the true one at 0 K.", "Measured on BaZrO3 (Pm-3m): Poisson's ratio 0.31.", "Measured on BaZrO3 (Pm-3m): Young's modulus 243 GPa.", "Measured on BaZrO3 (cubic, Pm-3m): density 6.26 g/cm³ (theoretical density).", "Measured on BaZrO3 (cubic, Pm-3m): density 6.26 g/cm³ (theoretical (X-ray) density)."], "structure": {"cell": {"a": 5.946, "b": 8.408, "c": 5.947}, "sites": [["Ba", "4e", 0, 0.25, 0.5], ["Zr", "4a", 0, 0, 0], ["O", "4e", 0, 0.25, 0.0098], ["O", "8g", 0.25, 0.5049, 0.25]], "relaxed_in": "r²SCAN", "starting_structure": "a calculated one from the Open Quantum Materials Database"}, "ground_state": {"method": "r²SCAN", "program": "dft", "energy_above_hull_meV_per_atom": 0, "magnetic_order": "none"}, "notes_on_the_results": {"notes": ["The remaining notes are on the crystal's structure and ground state.", "The crystal's relaxation began in space group Pnma with 20 atoms in the primitive cell, and ended within 0.03 Å of the higher symmetry of space group Imma."]}, "run_times": {"this_property": ["r²SCAN relaxation in a fixed cell for the elastic constants, 6 runs (10 atoms, 5×5×5 k-mesh): from 9 s (4 steps) to 14 s (7 steps) on 16 vCPUs (AMD EPYC), summing to 66 s.", "r²SCAN relaxation in a fixed cell for the elastic constants (10 atoms, 5×5×5 k-mesh, 1 step): 8 s on 4 vCPUs (AMD EPYC).", "Together these used 18 vCPU-minutes."]}}